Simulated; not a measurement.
{"formula": "GaCrSnO6", "space_group": "P4_2nm", "property": "magnetic ground state among collinear orders", "method": {"name": "r²SCAN+U (U = 1 eV on Cr)", "program": "dft", "known_error": "On oxides and halides with a U in our tests, it told rightly whether a magnet has a net moment or is an antiferromagnet in 158 of 184, missed measured ordered moments by 0.3 μB on average, and gave an order to 10 of 11 that really have none. Its competing phases and elements may have used any of our builds. Put on one zero, their energies agreed within 0.13 meV per atom in nine of ten, but about one magnetic run in fifty ended in another state."}, "notes": ["The moments are spins alone, and a site's is that within a sphere whose radius is about 0.4 of its atom's shortest bond.", "A label such as O1 counts that element's sites, in the structure's order.", "The values with spin–orbit coupling rest on a further run, with no atom moved and the spins started along c. All the others leave it out.", "The polarisation is averaged over about 0.1 eV."], "caution": "Some of these results are doubtful; see the notes after them.", "values": {"magnetic_order": "ferromagnetic", "kind_of_order_is_decided_in_this_method": false, "net_moment_μB_per_formula_unit": 1.0, "magnetisation_T": 0.12, "site_moments_μB": {"Cr": 1.15, "O1": -0.05, "O2": -0.06, "O3": -0.08}, "spin_polarisation_at_fermi_level_percent": 100, "whole_band_gap_of_the_insulating_spin_eV": 1.75, "with_spin_orbit": {"sizes_of_spin_moments_μB": {"Cr": 1.15}, "net_spin_moment_μB_per_formula_unit": 1.0}, "without_it_on_the_same_k_points": {"sizes_of_spin_moments_μB": {"Cr": 1.15}, "net_spin_moment_μB_per_formula_unit": 1.0}, "list_of_orders": [{"order": "parallel spins", "energy_meV_per_magnetic_atom": 0}, {"order": "spins opposed in none of the Cr–Cr pairs at 4.55 Å and all at 5.56 Å", "energy_meV_per_magnetic_atom": 0.5}, {"order": "spins opposed in none of the Cr–Cr pairs at 4.55 Å and half at 5.56 Å", "energy_meV_per_magnetic_atom": 0.5}, {"order": "spins opposed in half of the Cr–Cr pairs at 4.55 Å and half at 5.56 Å", "energy_meV_per_magnetic_atom": 3.7}, {"order": "spins opposed in all of the Cr–Cr pairs at 4.55 Å and half at 5.56 Å", "energy_meV_per_magnetic_atom": 5.6}]}, "structure": {"cell": {"a": 4.545, "c": 9.075}, "sites": [["Ga", "2a", 0, 0, 0], ["Cr", "2a", 0, 0, 0.3328], ["Sn", "2a", 0, 0, 0.6663], ["O", "4c", 0.1851, 0.1851, 0.1726], ["O", "4c", 0.1962, 0.1962, 0.4874], ["O", "4c", 0.2119, 0.2119, 0.8376]], "relaxed_in": "r²SCAN+U (U = 1 eV on Cr)", "starting_structure": "a calculated one from the Alexandria database"}, "ground_state": {"method": "r²SCAN+U", "program": "dft", "energy_above_hull_meV_per_atom": 123}, "notes_on_the_results": {"notes": ["By their coarse meshes of k-points, the list's energies can be several meV off.", "In r²SCAN the crystal comes out antiferromagnetic instead.", "The magnetic order is undecided, since the lowest states are too close to rank with confidence. One of them has opposed spins and no net moment, and the values are for another.", "This is the lowest state found from 13 collinear starts. The list's distances and energies, per Cr, are from rougher runs with fewer k-points, on the structure relaxed from parallel spins. With the full k-points, and relaxed only where that promised a gain, the best other state lies 0.5 meV per Cr higher. The list leaves out the state without moments, which lies at +805.", "The electrons with a U may settle in several states, and this is the lowest that a search found in this cell.", "It is a half-metal, with its gap in the minority spin.", "The crystal comes out as a metal with its U, which suits insulators: a U favours moments, and an order of charges or orbitals that would open a gap can be missed."]}}